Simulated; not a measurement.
{"formula": "Cu3MgMn4O12", "space_group": "Im-3", "property": "magnetic ground state among collinear orders", "method": {"name": "r²SCAN+U (U = 1.7 eV on Mn)", "program": "dft", "known_error": "On oxides and halides with a U in our tests, it told rightly whether a magnet has a net moment or is an antiferromagnet in 158 of 184, missed measured ordered moments by 0.3 μB on average, and gave an order to 10 of 11 that really have none. Its competing phases and elements may have used any of our builds. Put on one zero, their energies agreed within 0.13 meV per atom in nine of ten, but about one magnetic run in fifty ended in another state."}, "notes": ["The moments are spins alone, and a site's is that within a sphere whose radius is about 0.4 of its atom's shortest bond.", "r²SCAN binds monovalent Cu in oxides too weakly against divalent Cu and the metal, by about 0.1 eV for each Cu atom in our test against measurement. So it makes Cu₂O unstable against CuO and Cu, though the real one is stable."], "caution": "Some of these results are doubtful; see the notes after them.", "structure": {"cell": {"a": 7.16}, "sites": [["Cu", "6b", 0, 0.5, 0.5], ["Mg", "2a", 0, 0, 0], ["Mn", "8c", 0.25, 0.25, 0.25], ["O", "24g", 0, 0.1787, 0.2989]], "relaxed_in": "r²SCAN+U (U = 1.7 eV on Mn)", "starting_structure": "a calculated one from the Alexandria database"}, "values": {"magnetic_order": "ferrimagnetic", "kind_of_order_is_decided_in_this_method": true, "net_moment_μB_per_formula_unit": 9.0, "magnetisation_T": 0.57, "site_moments_μB": {"Cu": -0.62, "Mn": 2.56, "O": -0.07}, "list_of_orders": [{"order": "the ground state's order (spins opposed in all of the Cu–Mn pairs at 3.12 Å and none of the Mn–Mn pairs at 3.60 Å)", "energy_meV_per_magnetic_atom": -69}, {"order": "spins opposed in 3/4 of the Cu–Mn pairs at 3.12 Å and half of the Mn–Mn pairs at 3.60 Å", "energy_meV_per_magnetic_atom": -51}, {"order": "spins opposed in 2/3 of the Cu–Mn pairs at 3.12 Å and none of the Mn–Mn pairs at 3.60 Å", "energy_meV_per_magnetic_atom": -43}, {"order": "spins opposed in half of the Cu–Mn pairs at 3.12 Å and all of the Mn–Mn pairs at 3.60 Å", "energy_meV_per_magnetic_atom": -32}, {"order": "parallel spins", "energy_meV_per_magnetic_atom": 0}]}, "ground_state": {"method": "r²SCAN+U", "program": "dft", "energy_above_hull_meV_per_atom": 66}, "notes_on_the_results": {"notes": ["By their coarse meshes of k-points, the list's energies can be several meV off.", "Spins are opposed in all of the Cu–Mn pairs at 3.10 Å and in none of the Cu–Cu pairs at 3.58 Å. The pairs that O bridges at over 140° are Mn–O–Mn at 3.58 Å (142°), all parallel.", "This is the lowest state found from 15 collinear starts. The list's distances and energies, per Cu or Mn atom, are from rougher runs with fewer k-points, on the structure relaxed from parallel spins. With the two compared states relaxed and with the full k-points, this state lies 77 meV per Cu or Mn atom below parallel spins. The list leaves out further states, from −39 up.", "The electrons with a U may settle in several states, and this is the lowest that a search found in this cell.", "The crystal has moments on Cu, which has no U, and in our tests on such compounds so narrow a gap in r²SCAN+U was typically a seventh of HSE06's."]}}